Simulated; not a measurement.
{"formula": "Tl2CoCr2Se6", "space_group": "C2/m", "property": "relaxed structure and formation energy", "method": {"name": "r²SCAN", "program": "our DFT code", "known_error": "On magnetic metals in our tests, it missed measured formation enthalpies by 0.08 eV per atom and volumes by 2% on average. Its competing phases and elements may have used any of our builds. Put on one zero, their energies agreed within 0.13 meV per atom in nine of ten, but about one magnetic run in fifty ended in another state."}, "notes": ["A learned potential took the relaxation's first steps, and DFT finished it. No distortion of lower symmetry was looked for, except any that an order of spins or orbitals brings, so the crystal may be unstable against one.", "The values with spin–orbit coupling rest on a further run, with no atom moved and the spins started along c. All the others leave it out. In our tests on six compounds, our DFT code and VASP differed by 0.01 eV per atom on average in the coupling's effect on the formation energy.", "The hull is built from a list of measured and predicted phases of these elements, in the same method. Most of those were relaxed by a learned potential and then loosely by DFT, which in a few left the potential's cell as it was.", "In our tests the cohesive energies of 22 transition metals missed by 0.4 eV per atom on average, and a compound carries its elements' errors in proportion.", "Without spin–orbit coupling, which lowers free atoms of Tl, Pb, Bi and Po, the cohesive energy is too high.", "The states at the Fermi level are averaged over about 0.1 eV.", "A label such as Se1 counts that element's sites, in the structure's order.", "Our list of phases has no other structure of this formula, so none was compared.", "Without a U, r²SCAN can turn an insulating sulfide or selenide with moments into a metal, as r²SCAN did GaV₄S₈ in our tests, though most such metals had no gap in HSE06 either.", "r²SCAN can give a metal moments that are too large, or that the real one lacks, and can choose the wrong order."], "structure": {"cell": {"a": 6.345, "b": 11.007, "c": 7.8, "beta": 107.15}, "sites": [["Tl", "4g", 0, 0.1693, 0], ["Co", "2c", 0, 0, 0.5], ["Cr", "4h", 0, 0.3291, 0.5], ["Se", "4i", 0.2572, 0, 0.3249], ["Se", "8j", 0.2259, 0.1593, 0.6791]], "relaxed_in": "r²SCAN", "before_relaxation": {"source": "a calculated one from the Alexandria database", "space_group": "C2/m", "cell": {"a": 6.304, "b": 11.035, "c": 7.947, "beta": 107.35}, "sites": [["Tl", "4g", 0, 0.1689, 0], ["Co", "2c", 0, 0, 0.5], ["Cr", "4h", 0, 0.3273, 0.5], ["Se", "4i", 0.2581, 0, 0.3278], ["Se", "8j", 0.2267, 0.1585, 0.677]]}}, "values": {"formation_energy_eV_per_atom": -0.576, "energy_above_hull_meV_per_atom": 41, "cohesive_energy_eV_per_atom": 3.4, "band_gap_eV": 0.0, "states_at_fermi_level_per_eV_per_atom": 0.32, "unenhanced_sommerfeld_coefficient_mJ_per_K2_per_mol_of_atoms": 0.75, "density_g_per_cm3": 6.67, "volume_Å3_per_atom": 23.66, "magnetic_order": "ferromagnetic", "kind_of_order_is_decided_in_this_method": true, "net_moment_μB_per_formula_unit": 5.33, "formation_energy_with_spin_orbit_eV_per_atom": -0.554, "band_gap_with_spin_orbit_eV": 0.0, "states_at_fermi_level_with_spin_orbit_per_eV_per_atom": 0.31, "dimensions_of_bonding": 3, "is_polar": false, "nearest_neighbours_Å": {"Co–Se": 2.42, "Cr–Se": 2.51, "Tl–Se": 3.18}, "neighbours": {"Tl": "6 Se (2 at 3.18, 2 at 3.21 and 2 at 3.23 Å) and 3 Tl (2 at 3.64 and 1 at 3.73 Å)", "Co": "6 Se (2 at 2.42 and 4 at 2.43 Å) [CoSe₆ octahedron, angles 87 to 93°]", "Cr": "6 Se (2 at 2.51, 2 at 2.53 and 2 at 2.56 Å) [CrSe₆ octahedron, angles 82 to 96°]", "Se1": "1 Co at 2.42 Å, 2 Cr at 2.56 Å and 2 Tl at 3.18 Å", "Se2": "1 Co at 2.43 Å, 2 Cr at 2.51 and 2.53 Å and 2 Tl at 3.21 and 3.23 Å"}, "shortest_distances_of_other_pairs_Å": {"Cr–Cr": 3.62, "Co–Cr": 3.62}, "lowest_mixture_of_other_formulas": [{"formula": "TlCrSe2", "space_group": "P-3m1", "share_of_atoms": 0.727, "formation_energy_eV_per_atom": -0.723, "structure_is_by_analogy": true}, {"formula": "CoSe2", "space_group": "Pnnm", "share_of_atoms": 0.273, "formation_energy_eV_per_atom": -0.335, "structure_is_from": "the Materials Project"}], "energy_above_that_mixture_meV_per_atom": 41}, "notes_on_the_results": {"notes": ["Through its 6 Se, Tl shares edges with 3 Tl, 2 Co and 4 Cr, and corners with 2 Co and 4 Cr. Through its 6 Se, Co shares edges with 4 Tl and 6 Cr, and corners with 4 Tl. Through its 6 Se, Cr shares edges with 4 Tl, 3 Co and 3 Cr, and corners with 4 Tl.", "The formation energy is relative to hcp Tl, ferromagnetic fcc Co (lower in r²SCAN than its usual form), antiferromagnetic bcc Cr and trigonal Se."]}, "run_times": {"relaxation_and_ground_state": ["The learned potential PET-OMat, first guess at the structure, which DFT may not use (11 atoms): 9 s on 4 vCPUs (Intel Xeon).", "Our DFT code, r²SCAN single point, 2 runs (11 atoms): 24 s (45 k-points, spin-polarised) and 33 s (180 k-points, light settings) on 4 vCPUs (Intel Xeon).", "Our DFT code, r²SCAN single point, 21 runs (spin-polarised, light settings): from 10 s (11 atoms, 180 k-points) to 64 s (44 atoms, 48 k-points) on 16 vCPUs (Intel Xeon), summing to 8.1 min.", "Our DFT code, r²SCAN relaxation, 5 runs (spin-polarised): from 45 s (11 atoms, 384 k-points, 3 steps) to 90 s (11 atoms, 384 k-points, 6 steps) on 16 vCPUs (Intel Xeon), summing to 5.8 min.", "Our DFT code, r²SCAN single point with band energies (11 atoms, 384 k-points, bands at 222 k-points, spin-polarised): 64 s on 16 vCPUs (Intel Xeon).", "Our DFT code, r²SCAN single point with density of states (11 atoms, 80 k-points, 640-point k-mesh for the density of states, spin-polarised): 35 s on 16 vCPUs (Intel Xeon).", "Our DFT code, r²SCAN+SOC single point with density of states (11 atoms, 80 k-points, 640-point k-mesh for the density of states): 83 s on 16 vCPUs (Intel Xeon).", "Together these used 4.6 vCPU-hours."]}}